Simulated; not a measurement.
{"formula": "AuAl2", "space_group": "Fm-3m", "property": "vacancy", "of": {"defect": "Au vacancy", "charge": 0}, "method": {"name": "r²SCAN supercell, relaxed in a fixed cell", "program": "dft", "known_error": "In 25 pure metals the vacancy's energy was 0.3 eV from the measured one on average and up to 1.1 eV off; no alloy or metallic compound was checked, and of magnetic compounds only two oxides, whose O vacancies were 0.3 and 0.9 eV too high."}, "notes": ["It is in a supercell of 48 atoms that repeats every 10.4 Å.", "Its cell was run without spin, so no moment was looked for.", "In the compound the chemical potential of Au is at most its element's, and wherever it is lower, the vacancy costs less by as much.", "The values leave out spin–orbit coupling."], "values": {"formation_energy_with_its_atom_put_in_its_element_eV": 2.92, "the_same_with_no_atom_moved_eV": 3.24, "element_as": "fcc Au (space group Fm-3m)", "change_of_net_moment_muB": null}, "structure": {"cell": {"a": 6.01}, "sites": [["Au", "4a", 0, 0, 0], ["Al", "8c", 0.25, 0.25, 0.25]], "relaxed_in": "r²SCAN", "starting_structure": "a measured one from the Crystallography Open Database"}, "ground_state": {"method": "r²SCAN", "program": "dft", "energy_above_hull_meV_per_atom": 0, "magnetic_order": "none"}, "notes_on_the_results": {"notes": ["Relaxing moves the nearest atoms: 8 Al by 0.13 Å inwards on average.", "A learned potential (PET-OMat) gave DFT its first guess, and found no other low minimum by pushing the atoms around this vacancy."]}, "run_times": {"this_property": ["The learned potential PET-OMat, relaxations of a supercell with a vacancy (47 atoms, 1 defect position): 42 s on 16 vCPUs (AMD EPYC).", "r²SCAN relaxation in a fixed cell, 2 runs (3×3×3 k-mesh): 27 s (47 atoms, 3 steps) and 41 s (48 atoms, 4 steps) on 16 vCPUs.", "r²SCAN single point, 3 runs: from 1 s (3 atoms, 432 k-points) to 12 s (47 atoms, 3×3×3 k-mesh) on 4 vCPUs (AMD EPYC), summing to 15 s.", "r²SCAN single point (47 atoms, 6×6×6 k-mesh): 37 s on 16 vCPUs (Intel Xeon).", "Together these used 40 vCPU-minutes.", "Its runs, timed or not, include those on the perfect crystal, but not any shared ones behind its element's energy."]}}